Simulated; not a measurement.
{"material": "GaN with Mg on 16.7% of the cation sites and Hf on 16.7% of the cation sites, stress-free", "series": ["GaN with 8 Mg on cation sites and 8 X on cation sites, in a cell of 48 formula units, stress-free: the element X changes", "GaN with n Mg on cation sites and n Hf on cation sites, in a cell of 48 formula units, stress-free: the number n changes", "GaN with 8 X on cation sites and 8 Hf on cation sites, in a cell of 48 formula units, stress-free: the element X changes"], "method": "Plane-wave PAW DFT in our DFT code, with static nuclei, in a neutral periodic cell of 48 formula units, Ga32Mg8Hf8N48. Structures were searched with the learned potential PET-MAD, which also proposed the steps, and relaxed on r²SCAN+rVV10's forces at the k-point (¼, ¼, ¼). Values in r²SCAN, PBEsol and LDA are each relaxed again in that functional, on its own lattice, and HSE06's are single points on the r²SCAN+rVV10 structures. Energies, gaps and charges are taken on four k-points that include Γ, after a search for lower electronic states, which also tries spin in the main method, and in the others if the gap is narrow. A gap is between the last filled and the first empty level there, a defect's included. The smooth cutoff is centred at 570 eV, or 510 eV in HSE06. The cell's size and c/a are free, and it keeps its hexagonal shape. The cations are in one fixed quasi-random arrangement. Coordinations are Hoppe's effective ones, with their weighted bond lengths. The dopants' and vacancies' sites aren't searched again in the reversed state, so it can differ in energy. Uniform reversal is a climbing elastic band on which the columns of atoms along c are held in step. The atoms are otherwise free. A barrier is its top over the starting state. That top wasn't tested for a second unstable direction, so a lower way may lie beside it. The polarisation is half the charge that a reversal moves along c, by Berry phases. Those phases, and the images' and the reversed state's energies, are at (¼, ¼, ¼). The steepest slope is the field along c at which the band's own path would run downhill throughout. Nothing is relaxed in a field, so it only estimates the intrinsic coercive field. Real films switch by nuclei and moving walls, at lower fields. The free path holds no atoms, and its barrier depends on the cell's size. It was searched with PET-MAD, on which its way between the saddles rests. The other methods have only the saddle that is highest in the main one.", "known_errors": ["The checks against measurements give mean differences, for r²SCAN+rVV10 unless another method is named. Our marks were set beforehand. A value's is in brackets, and changes between compositions or stresses have to be within 50% of their size, with 80% going the right way.", "The polarisation, against the remanent one of AlScN, AlBN, AlYN, AlGdN, GaScN and ZnMgO films: 7% off on 15 values (mark 10%); the changes are 37% off; 6 of 6 go the right way. This met our marks.", "The steepest slope of a uniform reversal's energy against its polarisation, in stress-free cells, against alloy films' coercive fields: 4.0 times as large on 9 values (mark 50%). This missed our marks. In clamped AlScN it's 6 times. Films switch by nuclei and moving walls.", "That slope's relative changes, against those of coercive fields: the changes are 39% off; 12 of 14 go the right way. This met our marks.", "Barriers have no measured values. Other dopants weren't checked, nor the effects of vacancies.", "VASP's r²SCAN+rVV10 differs by 1% on 6 barriers (of 228 meV per formula unit on average).", "In undoped crystals, on 24 barriers (of 409 meV per formula unit on average), the differences from the RPA are 3% for r²SCAN+rVV10, 4% for r²SCAN, 8% for PBEsol, 4% for LDA and 2% for HSE06.", "The free path is searched twice, the second time harder, and the lower sound one is kept. ", "Our DFT code warns that the Berry phases' mesh is coarse, but 2×2×4 k-points changed 7 polarisations by 0.2% at most.", "Another quasi-random arrangement of the dopants changed 12 uniform barriers by 4% on average, and 19 meV per formula unit at most."], "starting_state": {"r²SCAN+rVV10": {"a_A": 3.278, "c_A": 5.208, "c_over_a": 1.589, "mean_u": 0.3832, "least_and_most_buckling_of_a_column_A": [0.46, 0.69], "volume_per_cation_site_A3": 24.24, "by_element": {"Ga": {"coordination": 3.9, "bond_A": 1.955, "bader_charge_e": 1.65}, "Mg": {"coordination": 4.0, "bond_A": 2.063, "bader_charge_e": 1.7}, "Hf": {"coordination": 4.0, "bond_A": 2.042, "bader_charge_e": 2.33}, "N": {"coordination": 3.9, "bond_A": 1.985, "bader_charge_e": -1.77}}}, "gap_eV": {"r²SCAN+rVV10": 2.1, "HSE06": 2.9}}, "uniform_reversal": {"by the layered hexagonal structure": {"motion": "Each buckled layer flattens, and buckles the other way.", "barrier_meV_per_formula_unit": {"r²SCAN+rVV10": 230.3, "r²SCAN": 240.9, "PBEsol": 214.7, "LDA": 218.7, "HSE06": 235.8}, "polarisation_uC_per_cm2": {"r²SCAN+rVV10": 120.7, "r²SCAN": 120.5, "PBEsol": 120.6, "LDA": 122.7}, "steepest_slope_as_a_field_there_and_back_MV_per_cm": {"r²SCAN+rVV10": [21.8, 22.6], "r²SCAN": [22.5, 23.4], "PBEsol": [20.2, 21.1], "LDA": [20.7, 21.6]}, "reversed_state's_energy_meV_per_formula_unit": {"r²SCAN+rVV10": -1.3, "r²SCAN": -1.0, "PBEsol": -1.2, "LDA": -1.7}, "r²SCAN+rVV10": {"anions'_mean_travel_against_the_cations_A": 1.216, "effective_charge_of_an_anion_over_that_travel_e": -3.0, "images": {"charge_switched_uC_per_cm2": [0.0, 7.2, 17.5, 32.2, 53.6, 83.6, 120.6, 157.2, 187.4, 208.9, 223.7, 234.0, 241.3], "energy_meV_per_formula_unit": [0.0, 10.8, 41.6, 89.9, 148.8, 205.2, 230.3, 206.3, 151.5, 92.4, 42.5, 10.1, -1.3], "largest_force_left_eV_per_A": 0.05}}, "top": {"r²SCAN+rVV10": {"a_A": 3.428, "c_A": 4.569, "c_over_a": 1.333, "mean_u": 0.5002, "least_and_most_buckling_of_a_column_A": [-0.02, 0.0], "volume_per_cation_site_A3": 23.25, "by_element": {"Ga": {"coordination": 3.9, "bond_A": 1.985, "bader_charge_e": 1.68}, "Mg": {"coordination": 4.5, "bond_A": 2.111, "bader_charge_e": 1.71}, "Hf": {"coordination": 4.6, "bond_A": 2.09, "bader_charge_e": 2.36}, "N": {"coordination": 4.1, "bond_A": 2.021, "bader_charge_e": -1.8}}}, "gap_eV": {"r²SCAN+rVV10": 1.83, "HSE06": 2.58}}}}, "lowest_free_path_found": {"search": "PET-MAD relaxed 10 paths, towards 1 reversed state. The one that was kept, by its r²SCAN+rVV10 top, began as the route by the layered hexagonal structure, taken by single columns. It has 16 high summits in PET-MAD, of which r²SCAN+rVV10 refined 1.", "barrier_meV_per_formula_unit": {"r²SCAN+rVV10": 88.6, "r²SCAN": 84.0, "PBEsol": 82.4, "LDA": 87.9, "HSE06": 80.6}, "r²SCAN+rVV10": {"barrier_eV_per_cell": 4.25, "barrier_over_the_lowest_uniform_one": 0.38, "columns_at_the_top": {"under a fifth of the way": 9, "on their way": 1, "over four fifths of the way": 14}}, "top": {"r²SCAN+rVV10": {"a_A": 3.294, "c_A": 5.256, "c_over_a": 1.596, "mean_u": 0.5236, "least_and_most_buckling_of_a_column_A": [-0.71, 0.67], "volume_per_cation_site_A3": 24.7, "by_element": {"Ga": {"coordination": 3.9, "bond_A": 1.95, "bader_charge_e": 1.65}, "Mg": {"coordination": 3.9, "bond_A": 2.064, "bader_charge_e": 1.7}, "Hf": {"coordination": 4.0, "bond_A": 2.043, "bader_charge_e": 2.33}, "N": {"coordination": 3.8, "bond_A": 1.981, "bader_charge_e": -1.77}}}, "gap_eV": {"r²SCAN+rVV10": 2.09, "HSE06": 2.87}}}, "changes": {"from": "GaN, stress-free", "the barrier to uniform reversal by the layered hexagonal structure, in meV per formula unit": {"r²SCAN+rVV10": -259.9, "r²SCAN": -254.5, "PBEsol": -253.4, "LDA": -268.3, "HSE06": -253.9, "methods_agree_on_the_sign": "yes"}, "the barrier on the lowest free path found, in meV per formula unit": {"r²SCAN+rVV10": -37.6, "r²SCAN": -36.0, "PBEsol": -36.1, "LDA": -38.7, "HSE06": -35.8, "methods_agree_on_the_sign": "yes"}, "the polarisation that reverses by the layered hexagonal structure, in μC/cm²": {"r²SCAN+rVV10": -13.5, "r²SCAN": -13.0, "PBEsol": -13.1, "LDA": -13.9, "methods_agree_on_the_sign": "yes"}}, "r²SCAN+rVV10_structure_at_the_top_by_the_layered_hexagonal_structure": {"cell_A": [[10.285, 0.0, 0.0], [0.0, 11.876, 0.0], [0.0, 0.0, 9.139]], "fractional_positions": {"Ga": "0.9981 0.0098 0.9690; 0.1676 0.2470 0.9742; 0.0020 0.1625 0.2242; 0.9912 0.0024 0.4715; 0.1640 0.2473 0.4673; 0.0001 0.1703 0.7173; 0.1617 0.4119 0.7173; 0.9948 0.6727 0.2189; 0.1665 0.9291 0.2219; 0.9951 0.4991 0.4680; 0.9916 0.6670 0.7199; 0.1661 0.9298 0.7184; 0.3316 0.1637 0.2299; 0.4996 0.4069 0.2267; 0.5038 0.2444 0.4853; 0.3356 0.4979 0.9596; 0.5061 0.7502 0.9502; 0.4997 0.9222 0.2129; 0.5111 0.7562 0.4915; 0.5010 0.9201 0.7286; 0.8332 0.2433 0.9656; 0.6658 0.1588 0.2213; 0.6689 0.9942 0.4710; 0.8303 0.2414 0.4775; 0.6691 0.1603 0.7234; 0.8334 0.4126 0.7167; 0.6617 0.4994 0.9538; 0.8352 0.9226 0.2028; 0.6678 0.5003 0.4902; 0.8292 0.7570 0.4764; 0.6766 0.6690 0.7262; 0.8348 0.9225 0.7377", "Mg": "0.1686 0.4107 0.2223; 0.3339 0.0009 0.9669; 0.3389 0.0019 0.4739; 0.3286 0.1647 0.7112; 0.5050 0.4142 0.7188; 0.3393 0.6675 0.7216; 0.6674 0.9966 0.9711; 0.8318 0.7576 0.9625", "Hf": "0.0007 0.4976 0.9702; 0.1637 0.7591 0.9600; 0.1600 0.7557 0.4787; 0.4996 0.2489 0.9605; 0.3406 0.6667 0.2161; 0.3336 0.4939 0.4825; 0.8266 0.4086 0.2281; 0.6694 0.6673 0.2168", "N": "0.9991 0.0014 0.2234; 0.1635 0.2406 0.2244; 0.9961 0.1666 0.4723; 0.1540 0.4165 0.4665; 0.9998 0.0059 0.7175; 0.1563 0.2545 0.7174; 0.9996 0.1731 0.9695; 0.1745 0.4156 0.9733; 0.9927 0.5078 0.2127; 0.1624 0.7534 0.2193; 0.9890 0.6624 0.4694; 0.1540 0.9217 0.4676; 0.9961 0.5003 0.7251; 0.1578 0.7533 0.7187; 0.9992 0.6673 0.9692; 0.1550 0.9251 0.9727; 0.3338 0.9996 0.2232; 0.5023 0.2461 0.2187; 0.3346 0.1787 0.4671; 0.5105 0.4116 0.4756; 0.3335 0.9918 0.7178; 0.5106 0.2437 0.7270; 0.3271 0.1716 0.9741; 0.4988 0.4234 0.9690; 0.3437 0.4966 0.2296; 0.5046 0.7573 0.2227; 0.3398 0.6714 0.4664; 0.5096 0.9122 0.4700; 0.3240 0.4958 0.7120; 0.5144 0.7492 0.7200; 0.3379 0.6642 0.9748; 0.4999 0.9059 0.9713; 0.6678 0.9973 0.2253; 0.8335 0.2385 0.2251; 0.6670 0.1627 0.4680; 0.8325 0.4143 0.4686; 0.6692 0.9992 0.7166; 0.8317 0.2505 0.7184; 0.6745 0.1673 0.9762; 0.8246 0.4110 0.9771; 0.6570 0.4929 0.2238; 0.8387 0.7575 0.2220; 0.6696 0.6639 0.4657; 0.8342 0.9166 0.4721; 0.6796 0.5052 0.7207; 0.8352 0.7534 0.7174; 0.6643 0.6604 0.9766; 0.8443 0.9245 0.9682"}}, "run_times": ["one route's r²SCAN+rVV10 relaxations and elastic bands in our DFT code, with starts and steps from PET-MAD (96 atoms): 716 s on 8 vCPUs (AMD EPYC).", "a search for paths with PET-MAD, and its r²SCAN+rVV10 saddles in our DFT code, 2 runs (96 atoms): 3,746 to 14,589 s each on 8 vCPUs (Intel Xeon).", "r²SCAN+rVV10 single points in our DFT code, with a search for lower electronic states and Bader charges (96 atoms): 1,457 s on 8 vCPUs (Intel Xeon).", "the phases, bands and saddle relaxed again in r²SCAN, in our DFT code, with steps from PET-MAD (96 atoms): 774 s on 8 vCPUs (Intel Xeon).", "r²SCAN single points in our DFT code, with a search for lower electronic states (96 atoms): 398 s on 8 vCPUs (AMD EPYC).", "the phases, bands and saddle relaxed again in PBEsol, in our DFT code, with steps from PET-MAD (96 atoms): 581 s on 8 vCPUs (Intel Xeon).", "PBEsol single points in our DFT code, with a search for lower electronic states (96 atoms): 136 s on 8 vCPUs (Intel Xeon).", "the phases, bands and saddle relaxed again in LDA, in our DFT code, with steps from PET-MAD (96 atoms): 540 s on 8 vCPUs (Intel Xeon).", "LDA single points in our DFT code, with a search for lower electronic states (96 atoms): 203 s on 8 vCPUs (AMD EPYC 9755).", "HSE06 single points in our DFT code, with a search for lower electronic states (96 atoms): 2,195 s on 16 vCPUs (Intel Xeon).", "r²SCAN+rVV10 single points in our DFT code, with a search for lower electronic states and Berry phases (96 atoms): 1,996 s on 8 vCPUs (Intel Xeon).", "r²SCAN single points in our DFT code, with a search for lower electronic states and Berry phases (96 atoms): 551 s on 8 vCPUs (AMD EPYC).", "PBEsol single points in our DFT code, with a search for lower electronic states and Berry phases (96 atoms): 227 s on 8 vCPUs (Intel Xeon).", "LDA single points in our DFT code, with a search for lower electronic states and Berry phases (96 atoms): 200 s on 8 vCPUs (AMD EPYC)."]}